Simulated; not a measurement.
{"formula": "Ti3RuO8", "space_group": "Immm", "property": "magnetic moments under pressure", "method": {"name": "r²SCAN, from cells of slightly less and more volume with the shape and atoms relaxed, at 0 K", "program": "dft", "known_error": "In our tests of r²SCAN on three strongly magnetic metals, the net moment's fall with pressure was within 12% of the measured one in two of them, but three times too small in YFe₂, and in 29 crystals whose d ln m/d ln V was 1 or more, another meta-GGA found no magnetic order in half, and typically differed by a factor of two in the rest."}, "notes": ["The remaining notes are on the crystal's structure and ground state.", "Without a U, r²SCAN can turn an insulating oxide or halide with moments into a metal.", "r²SCAN can give a metal moments that are too large, or that the real one lacks, and can choose the wrong order."], "caution": "The crystal's structure or ground state is in some doubt; see the notes after the results.", "structure": {"cell": {"a": 5.95, "b": 6.478, "c": 6.536}, "sites": [["Ti", "2a", 0, 0, 0], ["Ti", "4f", 0.2461, 0.5, 0], ["Ru", "2b", 0, 0.5, 0.5], ["O", "4g", 0, 0.3064, 0], ["O", "4h", 0, 0.1983, 0.5], ["O", "8m", 0.2426, 0, 0.1994]], "relaxed_in": "r²SCAN", "starting_structure": "an ordered model of a disordered alloy, made by putting other elements into a structure from the Materials Project or the Crystallography Open Database and relaxing it with the learned potential PET-OMat"}, "values": {"log_moment_slope_with_log_volume": 0.29, "hydrostatic_bulk_modulus_GPa": 241}, "ground_state": {"method": "r²SCAN", "program": "dft", "energy_above_hull_meV_per_atom": 46, "magnetic_order": "antiferromagnetic"}, "notes_on_the_results": {"notes": ["With 2% less and more volume (steps of 0.02 in ln V), and the shape and atoms relaxed, in the same magnetic order, the pressure changes by +5.06 and −4.59 GPa, which is a bulk modulus of 241 GPa. Each 1% of volume changes a by 0.23%, b by 0.39% and c by 0.38%.", "The integral of the spin density's size, which is 0.17 μB per atom, changes by −0.59% when squeezed and by +0.58% when stretched, so d ln m/d ln V is 0.29.", "The remaining notes are on the crystal's structure and ground state.", "The ground state leaves out spin–orbit coupling, which is strong on Ru, and can change or remove the moments, and with them the order and any gap."]}, "run_times": {"this_property": ["r²SCAN relaxation in a fixed cell, 6 runs (24 atoms, 360 k-points, spin-polarised): from 25 s (2 steps) to 40 s (4 steps) on 16 vCPUs (AMD EPYC), summing to 3.3 min."]}}